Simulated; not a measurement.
{"formula": "Sr2ZnHfS5", "space_group": "Cmc2_1", "property": "dielectric response", "method": {"name": "r²SCAN perturbation theory, at 0 K", "program": "dft"}, "notes": ["In our tests on crystals that have gaps under 1.5 eV and no Pb or Bi, the electronic permittivity was up to 40% off.", "The indices and the reflectance, at normal incidence, hold well below the gap and above the vibrations, and the polarisability is by Clausius and Mossotti's relation. A single permittivity is a mean over directions, and the single index and the reflectance follow from the mean electronic permittivity. The principal indices are listed lowest first, and the birefringence is their spread.", "Tensors have x along a and y in the plane of a and b, and a Born tensor is that of the atom at its site's listed position, with a row for each direction of the field. An element's sites are numbered in the structure's order.", "The listed frequencies are harmonic, at Γ and transverse, with each degenerate set given once. Stability away from Γ wasn't calculated.", "The static permittivity is for a cell that keeps its shape, so it leaves out any part from a piezoelectric strain.", "The values leave out spin–orbit coupling.", "The remaining notes are on the crystal's structure and ground state.", "The gap in r²SCAN is typically 20 to 30% too narrow, by our tests."], "caution": "Some of these results are doubtful; see the notes after them.", "structure": {"cell": {"a": 3.875, "b": 17.241, "c": 12.283}, "sites": [["Sr", "4a", 0, 0.1078, 0], ["Sr", "4a", 0, 0.1255, 0.3705], ["Zn", "4a", 0, 0.4447, 0.237], ["Hf", "4a", 0, 0.2109, 0.6643], ["S", "4a", 0, 0.0612, 0.6338], ["S", "4a", 0, 0.2845, 0.0247], ["S", "4a", 0, 0.3037, 0.3048], ["S", "4a", 0, 0.3539, 0.6794], ["S", "4a", 0, 0.4999, 0.4023]], "relaxed_in": "r²SCAN", "starting_structure": "a calculated one from the Alexandria database"}, "values": {"static_permittivity": 21.6, "electronic_permittivity": 5.73, "ionic_permittivity": 15.9, "refractive_index": 2.39, "principal_refractive_indices": [2.289, 2.384, 2.502], "birefringence": 0.213, "reflectance_below_the_gap": 0.169, "electronic_polarisability_Å3_per_formula_unit": 30.0, "static_permittivity_tensor": [[33.8, 0, 0], [0, 14.9, 0], [0, 0, 16.2]], "electronic_permittivity_tensor": [[6.26, 0, 0], [0, 5.69, 0], [0, 0, 5.24]], "born_charges_e": [{"site": "Sr1", "mean": 2.64, "tensor": [[2.33, 0, 0], [0, 2.82, 0.51], [0, 0.37, 2.78]]}, {"site": "Sr2", "mean": 2.61, "tensor": [[2.38, 0, 0], [0, 2.65, -0.48], [0, 0, 2.79]]}, {"site": "Zn", "mean": 1.79, "tensor": [[2.03, 0, 0], [0, 1.72, 0.43], [0, 0.35, 1.62]]}, {"site": "Hf", "mean": 4.91, "tensor": [[6.86, 0, 0], [0, 4.84, 0.1], [0, -0.15, 3.03]]}, {"site": "S1", "mean": -2.18, "tensor": [[-2.21, 0, 0], [0, -2.86, -0.12], [0, 0.04, -1.48]]}, {"site": "S2", "mean": -2.6, "tensor": [[-3.92, 0, 0], [0, -1.39, 0.05], [0, -0.05, -2.5]]}, {"site": "S3", "mean": -2.57, "tensor": [[-3.58, 0, 0], [0, -1.85, -0.02], [0, -0.05, -2.27]]}, {"site": "S4", "mean": -2.4, "tensor": [[-1.89, 0, 0], [0, -3.31, -0.07], [0, -0.05, -2.0]]}, {"site": "S5", "mean": -2.2, "tensor": [[-2.02, 0, 0], [0, -2.61, -0.07], [0, -0.08, -1.97]]}], "infrared_active_frequencies_cm-1": [47, 53, 58, 60, 64, 74, 82, 84, 87, 97, 103, 106, 108, 118, 119, 146, 146, 158, 184, 188, 194, 199, 210, 216, 218, 225, 229, 237, 244, 250, 251, 270, 274, 282, 290, 295, 303, 306, 329, 332, 341, 358], "permittivity_that_each_adds": [1.04, 3.88, 0.25, 0.06, 0.22, 0.0, 0.38, 0.49, 0.85, 0.05, 0.14, 0.16, 0.11, 0.05, 0.13, 0.06, 3.98, 0.02, 0.16, 0.03, 0.04, 1.66, 0.31, 0.55, 0.07, 0.0, 0.45, 0.05, 0.0, 0.01, 0.37, 0.0, 0.06, 0.07, 0.02, 0.0, 0.0, 0.07, 0.03, 0.01, 0.06, 0.01], "other_optical_frequencies_cm-1": [40, 73, 80, 96, 159, 198, 214, 231, 306], "highest_polar_longitudinal_frequency_cm-1": 362}, "ground_state": {"method": "r²SCAN", "program": "dft", "energy_above_hull_meV_per_atom": 24, "magnetic_order": "none"}, "notes_on_the_results": {"notes": ["The k-mesh may be coarse for the vibrations. It wasn't refined further, since a small error in their forces would change the static permittivity by under 4%.", "The least direct gap is only 1.45 eV in r²SCAN, whose gaps are usually too narrow, so the electronic permittivity and the figures that grow with it may be too large. In our tests r²SCAN's ε∞ was 7% above measurement in GaAs, but 29% in Cu₂O, whose band edge has d states.", "Of the 15.9 that the ions add to the mean permittivity, 3.98 comes from the vibration at 146 cm⁻¹ (kinetic energy 85% S), 3.88 from that at 53 cm⁻¹ (65% Hf and 24% Sr) and 1.66 from that at 199 cm⁻¹ (73% S and 20% Hf). The lowest vibration that adds 0.1 or more is at 47 cm⁻¹ (43% Hf, 25% S, 21% Sr and 11% Zn), and adds 1.04. The polar vibrations' mean frequency, weighted by what each adds and taken over inverse squares, is 79 cm⁻¹.", "The lowest optical vibration's kinetic energy is 89% Hf, and the highest one's 69% S and 30% Zn."], "on_the_method": {"known_error": "In our tests against measurements, in r²SCAN, electronic permittivities over 5, in transition metals' compounds, were typically 16% too high (12 crystals), and static ones from 20 to 40 were 16% off (20, mostly measured at room temperature)."}}, "run_times": {"this_property": ["r²SCAN DFPT Γ-point phonons, permittivity and Born charges with their ground state (18 atoms, 81 k-points, further k-points of its own for the field's response): 3.5 min on 16 vCPUs (Intel Xeon)."]}}